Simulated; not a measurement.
{"formula": "CaTi2O5", "space_group": "Pbam", "property": "point defect", "of": {"defect": "O vacancy", "site": ["O", "4f", 0, 0.5, 0.2871]}, "method": {"name": "r²SCAN supercell at one k-point, searched from several starting structures in PBEsol, corrected for its size, and set against HSE06's band edges", "program": "VASP 6.6.1, with our DFT code for the band edges and the permittivity, and pydefect 0.10.1 for the correction", "known_error": "Seven anion vacancies' levels were 0.6 eV from measured ones on average; formation energies were 0.5 eV off for Schottky and Frenkel pairs, nearly all in halides, and a like calculation of neutral oxygen vacancies was 0.8 eV off."}, "notes": ["In such a compound of Ti, HSE06's gap may be too wide as well as too narrow, and the levels' depths err with it. The edges' error also passes into the formation energies of charged states, and of those with a shallow or localised carrier.", "The remaining notes are on the crystal's structure and ground state.", "In a wide-gap oxide of Ti, V, Nb, Ta, Mo or W, the gap in r²SCAN is typically 0 to 15% below the measured edge of absorption, by our tests."], "caution": "Some of these results are doubtful; see the notes after them.", "values": {"host_band_gap_eV": 4.29, "stable_charges": [2, 1, 0], "further_charges_may_be_stable": true, "transition_levels": [{"charges": "+2/+1", "above_valence_band_eV": null, "below_conduction_band_eV": null}, {"charges": "+1/0", "above_valence_band_eV": null, "below_conduction_band_eV": null}], "formation_energy_with_fermi_level_at_valence_band_top_eV": {"+2": -6.3, "+1": null, "0": null}, "formation_energy_with_fermi_level_in_mid_gap_eV": -2.01, "growth_for_these_energies": {"favours_the_defect": "most", "chemical_potentials_from_elements_at_0_K_eV": {"O": -4.23}, "in_equilibrium_with": ["solid CaTiO₃ from the Materials Project", "solid Ti₄O₇ from the Materials Project"]}, "opposite_growth": {"chemical_potentials_from_elements_at_0_K_eV": {"O": -1.1}, "in_equilibrium_with": ["O₂ gas at 1000 K and 1 bar"], "adds_to_formation_energy_eV": 3.13}, "unpaired_electrons": {"+2": 0, "+1": 1}}, "structure": {"cell": {"a": 7.559, "b": 8.531, "c": 5.854}, "sites": [["Ca", "4g", 0.1362, 0.3353, 0], ["Ti", "4e", 0, 0, 0.2407], ["Ti", "4h", 0.1152, 0.6424, 0.5], ["O", "4f", 0, 0.5, 0.2871], ["O", "4g", 0.1566, 0.0564, 0], ["O", "4h", 0.1585, 0.0742, 0.5], ["O", "8i", 0.1046, 0.7946, 0.2606]], "relaxed_in": "r²SCAN", "starting_structure": "a guess, made by putting other elements into another crystal's structure, and relaxing or resizing it with learned potentials"}, "ground_state": {"method": "r²SCAN", "program": "our DFT code", "energy_above_hull_meV_per_atom": 0, "magnetic_order": "none"}, "notes_on_the_results": {"notes": ["Charges from +2 to 0 were calculated, in a supercell of 64 atoms whose images lie 9.6 Å apart. There, at one mean-value k-point, away from Γ, VASP relaxed seven defect structures with PBEsol, and then, with r²SCAN, the best at each charge that the defect held. A relaxation stops, often at its first step in the second functional, once it is predicted to gain under 4 meV more in the first or 8 meV in the second, and that gain is counted. One that runs out of steps may have up to 50 meV left. The size correction (after Kumagai and Oba) uses a static permittivity of 15 to 44 by axis. Of three sites it is on the one that is lowest at a charge of +2, by 1.21 and 1.31 eV in PBEsol. Its other charges were started only there, and on another site its levels may differ. Of the four sites that O has, only three were calculated.", "Aligned by the mean electrostatic potential, HSE06's valence-band top lies 0.66 eV below r²SCAN's, and its conduction-band bottom 0.56 eV above r²SCAN's, whose gap is 3.07 eV with the supercell's settings. Unless it is said below, a deep level stays put while those edges move, so its depth changes by that edge's shift.", "It isn't known whether the defect can turn negative.", "At a charge of +2, its 2 nearest Ti (at first 1.95 Å away) move about 0.25 Å outwards. At a charge of +1 the defect has the localised electron. 62% of its orbital is on one Ti, with 8% on another Ti nearby. The first Ti's 4 bonds to O, of 1.79 to 1.84 Å, lengthen by between 0.04 and 0.08 Å.", "The following capture's numbers are only for information, and aren't settled, since the energy of one of its two charges isn't. At a charge of +1 the defect can capture a hole from the valence-band top, which frees 4.03 eV. The atoms then move, by 1.9 amu^½ Å in mass-weighted distance, and give 0.88 eV to phonons, so the emission peaks at 3.15 eV. Of that relaxation, 0.36 eV is the correction for the cell's size, mostly for the ions' polarisation beyond it. The motion and its forces are only those within the cell. By the forces that set off that motion, the phonons' mean energy is 75 meV, and so the Huang–Rhys factor is 12. That makes the band 0.61 eV wide at half its height in the cold, and 0.64 eV at 300 K. The two states' parabolas cross 2.8 eV up, which is the classical barrier to capture without light. Any error in HSE06's gap passes into these energies.", "An electron traps itself beside it by 0.26 eV, and in the perfect crystal by 0.43 eV, so the defect hardly binds it, and the energy and levels at a charge of +1 aren't counted.", "These numbers aren't settled, and are only for information. With the Fermi level at the valence-band top, the formation energy came out at −2.27 eV at a charge of +1 and 1.98 eV or less at 0. A bound isn't a run's energy, but that of the next charge with a weakly bound carrier added. A localised carrier's energy is from an orbital of the distorted cell without it, and moves with its band edge from r²SCAN to HSE06. Counted from the valence-band top, the runs put the level (+2/+1) at 4.03 eV.", "O₂ is taken as no richer than at 1000 K and 1 bar, and all else is at 0 K. With the Fermi level less than 3.15 eV above the valence-band top its energy is below zero, so it would form until it had pushed the Fermi level back."]}, "run_times": {"this_property": ["Our DFT code, r²SCAN single point (32 atoms, 24 k-points): 18 s on 4 vCPUs (AMD EPYC).", "Our DFT code, HSE06 single point with band energies (32 atoms, 16 k-points, bands at 4 k-points): 3.1 min on 16 vCPUs (AMD EPYC).", "Our DFT code, r²SCAN single point with band energies (32 atoms, 54 k-points, bands at 4 k-points): 24 s on 4 vCPUs (AMD EPYC).", "Our DFT code, r²SCAN DFPT Γ-point phonons, permittivity and Born charges with their ground state (32 atoms, 24 k-points, further k-points of its own for the field's response): 92 s on 16 vCPUs (AMD EPYC).", "pydefect, finite-size charge corrections, 9 runs: 2 to 3 s each on 4 vCPUs (AMD EPYC), summing to 23 s.", "Its runs, timed or not, include those on the perfect crystal, and any on an element, but not those behind its hull of competing phases."]}}